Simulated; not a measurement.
{"formula": "Al7BN8", "space_group": "Cm", "property": "a dopant's or impurity's charge states, levels and formation energy", "of": {"defect": "Hf on Al's site", "site": ["Al", "4b", 0.3422, 0.2447, 0.1726]}, "series": ["Guests on Al's site in Al7BN8 (Cm)", "Hf on Al's site in different crystals"], "results": {"r²SCAN": {"method": {"name": "r²SCAN supercell at one k-point, searched from several starting structures in PBEsol, corrected for its size, and set against HSE06's band edges, with the energies of the states that are stable or nearly so from a larger supercell of 240 atoms", "program": "VASP 6.6.1 for the supercells and the alignment of the band edges, and our DFT code for the host's permittivities, gap in HSE06 and competing phases, with our own scripts for the search, the relaxations and the size correction", "known_error": "As it's run here, against 33 measured levels of 4d and 5d metals on a site (21 in Si or Ge), this method was 0.18 eV off on average, or 14% of the gap (35% at worst), and mostly too high, where guessing mid-gap is 26% off. Any that it didn't find in the gap (5) count as at its edge. That passed our mark. As it's run here, 16 levels of single donors were 0.12 eV from measured ones on average, or 39% of their mean depth. It gave no value for 4 more, which may be the harder ones. The tests of the method as it's run here weren't blind: the calculation, and our rules for which values count, were refined after results on those cases had been seen, though nothing was fitted to them. With earlier builds and no larger supercell, a blind test missed our pass mark on 20 donors, whose depths were 0.15 eV from measured ones on average (75% of the mean depth). Formation energies were checked only for 8 interstitial 3d metals in Si, and were 0.43 eV (16%) from measured ones on average, and mostly too low.", "formation_energies": "They are VASP's, all raised by 0.11 eV, which is our DFT code's difference from it on single points at a charge of +1, each with its own elements. That is because VASP's PAW files here are lighter."}, "values": {"host_band_gap_in_HSE06_eV": 5.08, "stable_charges": [1, 0, -1], "transition_levels": [{"charges": "+1/0", "above_valence_band_eV": 3.84, "below_conduction_band_eV": 1.24}, {"charges": "0/-1", "above_valence_band_eV": 4.26, "below_conduction_band_eV": 0.83}], "formation_energy_with_fermi_level_at_valence_band_top_eV": {"+1": -1.5, "0": 2.35, "-1": 6.6, "-2": 11.9, "-3": 16.95, "-4": 22.7}, "formation_energy_with_fermi_level_in_mid_gap_eV": 1.05, "growth_for_these_energies": {"favours_the_defect": "most", "chemical_potentials_from_elements_at_0_K_eV": {"Hf": -1.79, "Al": -1.22}, "in_equilibrium_with": ["the phases into which the crystal would decompose, in its place", "solid AlN from the Materials Project", "solid HfN from OQMD"]}, "unpaired_electrons": {"+1": 0, "0": 1, "-1": 0}}, "bader_charges": {"method": "Bader's partition of r²SCAN's density in our DFT code, on VASP's structures and spins, in units of e. They are usually much smaller than formal charges.", "by_the_cell's_charge": {"+1": {"guest": 2.33, "atom_that_it_replaces": 2.5, "nearest_neighbours": [{"element": "N", "count": 4, "mean_charge": -2.23, "in_the_perfect_crystal": -2.45}]}, "0": {"guest": 2.01, "atom_that_it_replaces": 2.5, "nearest_neighbours": [{"element": "N", "count": 4, "mean_charge": -2.31, "in_the_perfect_crystal": -2.45}]}, "−1": {"guest": 1.46, "atom_that_it_replaces": 2.5, "nearest_neighbours": [{"element": "N", "count": 4, "mean_charge": -2.32, "in_the_perfect_crystal": -2.45}]}}}, "second_code": {"method": "Our DFT code repeated the stable states in r²SCAN as single points on VASP's structures and spins, with its own PAW files and its own energies of the elements. It then searched each for a lower electronic state, with the spin free and the atoms held. The structures, the band edges, any change in a larger supercell and any hydrogen-like estimate are taken from the first calculation, so those aren't checked.", "levels_above_valence_band": {"(+1/0)": {"VASP_eV": 3.84, "dft_eV": 3.84, "difference_as_percent_of_the_gap": -0.1}, "(0/−1)": {"VASP_eV": 4.26, "dft_eV": 4.25, "difference_as_percent_of_the_gap": -0.1}}, "formation_energy_from_the_elements_in_mid_gap": {"VASP_eV": 0.37, "dft_eV": 0.47, "difference_as_percent": 29.0}, "search_by_charge": {"+1": "It found no state more than 0.05 eV lower.", "0": "It found no state more than 0.05 eV lower.", "−1": "It found no state more than 0.05 eV lower."}}, "g0w0": {"method": "Our DFT code ran G₀W₀ from r²SCAN, without spin–orbit coupling, on the host's own cell, with a k-mesh of 3×3×3, and on the defect's closed shells, with the supercell's 96 sites and one k-point. A closed shell's quasiparticle gives the level with the atoms held, and our own code corrects that for the cell's size, taking its charge as a point. VASP's energy of the relaxation that follows is added where an electron leaves, and subtracted where one arrives. A level that takes several electrons at once is the mean of its steps. These levels weren't converged in the cell's size or checked against measurements, and a d or f level can depend strongly on the functional from which G₀W₀ starts.", "host's_gap_eV": 5.84, "levels": {"(+1/0)": {"r²SCAN's_level_as_percent_of_HSE06's_gap": 76, "G₀W₀'s_level_above_its_valence_band_eV": 4.24, "as_percent_of_its_gap": 73, "steps": [{"from_charge": 1, "to_charge": 0, "G₀W₀'s_level_with_the_atoms_held_eV": 5.22, "r²SCAN's_relaxation_energy_eV": 0.98, "change_in_a_larger_supercell_eV": 0.01}]}, "(0/−1)": {"r²SCAN's_level_as_percent_of_HSE06's_gap": 84, "G₀W₀'s_level_above_its_valence_band_eV": 4.46, "as_percent_of_its_gap": 76, "steps": [{"from_charge": -1, "to_charge": 0, "G₀W₀'s_level_with_the_atoms_held_eV": 3.48, "r²SCAN's_relaxation_energy_eV": 0.94, "change_in_a_larger_supercell_eV": 0.04}]}}}}, "HSE06": {"method": {"name": "HSE06 supercell at one k-point, with the atoms relaxed from where r²SCAN left them after a search in PBEsol, and corrected for its size, with r²SCAN's changes of energy in a larger supercell of 240 atoms", "program": "Our DFT code, after the semilocal runs in VASP 6.6.1, with our own scripts for the search, the relaxations and the size correction", "known_error": "As it's run here, against 33 measured levels of 4d and 5d metals on a site (21 in Si or Ge), this method was 0.12 eV off on average, or 10% of the gap (32% at worst), and mostly too high, where guessing mid-gap is 26% off. Any that it didn't find in the gap (6) count as at its edge. That passed our mark. As it's run here, 19 levels of single donors were 0.10 eV from measured ones on average, or 32% of their mean depth. It gave no value for 1 more, which may be the harder ones. The tests of the method as it's run here weren't blind: the calculation, and our rules for which values count, were refined after results on those cases had been seen, though nothing was fitted to them. With an earlier build of VASP, no larger supercell and the atoms held, a blind test missed our pass mark on 20 donors, whose depths were 0.13 eV from measured ones on average (59% of the mean depth)."}, "values": {"host_band_gap_eV": 5.04, "stable_charges": [1, 0, -1, -3], "transition_levels": [{"charges": "+1/0", "above_valence_band_eV": 3.73, "below_conduction_band_eV": 1.31}, {"charges": "0/-1", "above_valence_band_eV": 4.08, "below_conduction_band_eV": 0.97}, {"charges": "-1/-3", "above_valence_band_eV": 4.99, "below_conduction_band_eV": 0.05}], "capture_of_a_carrier": {"charge_before": 0, "captures": "hole", "zero_phonon_line_eV": 3.73, "relaxation_energy_eV": 1.06, "mean_phonon_energy_meV": 82, "huang_rhys_factor": 12.8, "classical_barrier_to_nonradiative_capture_eV": 1.7, "emission_peak_if_radiative_eV": 2.68, "emission_width_at_300_K_eV": 0.72}}}, "DD-RSH-CAM": {"method": {"name": "DD-RSH-CAM supercell at one k-point, with the atoms relaxed from where r²SCAN left them after a search in PBEsol, and corrected for its size, with r²SCAN's changes of energy in a larger supercell of 240 atoms", "program": "Our DFT code, after the semilocal runs in VASP 6.6.1, with our own scripts for the search, the relaxations and the size correction", "known_error": "As it's run here, against 31 measured levels of 4d and 5d metals on a site (21 in Si or Ge), this method was 0.17 eV off on average, or 13% of the gap (32% at worst), and mostly too high, where guessing mid-gap is 25% off. Any that it didn't find in the gap (6) count as at its edge. That passed our mark. It gave no value for 2 more. As it's run here, 20 levels of single donors were 0.15 eV from measured ones on average, or 50% of their mean depth, and mostly too deep. The tests of the method as it's run here weren't blind: the calculation, and our rules for which values count, were refined after results on those cases had been seen, though nothing was fitted to them. With an earlier build of VASP, no larger supercell and the atoms held, a blind test missed our pass mark on 17 donors, whose depths were 0.19 eV from measured ones on average (79% of the mean depth)."}, "values": {"host_band_gap_eV": 5.89, "stable_charges": [1, 0, -1, -3], "transition_levels": [{"charges": "+1/0", "above_valence_band_eV": 4.32, "below_conduction_band_eV": 1.58}, {"charges": "0/-1", "above_valence_band_eV": 4.68, "below_conduction_band_eV": 1.22}, {"charges": "-1/-3", "above_valence_band_eV": 5.6, "below_conduction_band_eV": 0.3}], "capture_of_a_carrier": {"charge_before": 0, "captures": "hole", "zero_phonon_line_eV": 4.32, "relaxation_energy_eV": 1.08, "mean_phonon_energy_meV": 84, "huang_rhys_factor": 12.9, "classical_barrier_to_nonradiative_capture_eV": 2.41, "emission_peak_if_radiative_eV": 3.23, "emission_width_at_300_K_eV": 0.74}}}}, "formation_energy_from_the_elements_in_mid_gap": {"about": "The guest comes from its element at 0 K, and any atom that it replaces returns to its own, so no compound limits their chemical potentials. The Fermi level is in the middle of HSE06's gap, and each method has its own lowest charge there. The elements have r²SCAN's structures and magnetic orders in each method, but for weak moments and moves worth under 0.05 eV, and any change that r²SCAN found in a larger supercell is added in each. Unless it's noted otherwise, the r²SCAN and rev-vdW-DF2 values are VASP's, shifted by our DFT code's difference from it on single points in r²SCAN. The HSE06 value comes from the same code and supercells as its levels, with no dispersion forces. The rev-vdW-DF2 value comes from single points in VASP on r²SCAN's structures and spins, at each charge within 0.5 eV of the lowest in r²SCAN. HSE06's and rev-vdW-DF2's formation energies haven't been checked against measurements. HSE06's value rests on elemental Hf, and a hybrid is poorly suited to a metal with partly filled d bands.", "r²SCAN": {"program": "VASP, shifted towards our DFT code", "charge": 1, "energy_eV": 0.47}, "HSE06": {"program": "our DFT code", "charge": 1, "energy_eV": 0.55, "by_charge_with_fermi_level_at_valence_band_top_eV": {"+1": -1.98, "0": 1.76, "−1": 5.84, "−3": 15.82}}, "rev-vdW-DF2": {"program": "VASP, shifted towards our DFT code", "charge": 1, "energy_eV": 0.71}, "agreement": {"on_the_sign": "they agree", "spread_eV": 0.24, "spread_as_percent_of_the_mean_size": 42}}, "explaining_quantities": {"about": "These are for the first supercell, and the charges that came out stable, except those whose energy is only an estimate. Each functional relaxes from the last one's structure, and stops once it's predicted to gain under 8 meV more (16 in r²SCAN, after its first step), so distances may be a few hundredths of an Å off its own minimum, or still the last one's. One k-point can split bonds that should be equal, by as much as 6% for a soft centre in a narrow gap, and so a splitting of that size doesn't show a real distortion. A guest's move off its site may be false too. Orbitals are Kohn–Sham ones at the supercell's one k-point, which misses the band edges, and count from that functional's own valence-band top with no correction for the cell's charge, so they aren't transition levels. The nearest atoms needn't all be bonded.", "host_band_edges_on_r²SCAN's_structure_with_the_mean_potentials_aligned": {"r²SCAN": {"valence_band_top_eV": 0.0, "conduction_band_bottom_eV": 4.35}, "HSE06": {"valence_band_top_eV": -0.65, "conduction_band_bottom_eV": 4.43}}, "host_static_permittivity_in_r²SCAN_principal_values": [8.9, 9.5, 9.6], "r²SCAN": {"moments_and_shares": "within VASP's atomic spheres", "nearest_atoms_of_the_replaced_atom_Å": {"N": [1.85, 1.88, 1.93, 1.93]}, "by_charge": {"+1": {"no_atom_moved_in_this_functional": true, "nearest_atoms_Å": {"N": [1.98, 2.03, 2.04, 2.04]}, "guest_off_its_site_Å": 0.1, "largest_move_of_a_host_atom_Å": 0.16, "the_cell's_moment_μB": 0, "highest_filled_orbital": {"eV": -0.22, "percent_on_the_guest": 0}, "lowest_empty_orbital": {"eV": 4.05, "percent_on_the_guest": 56}}, "0": {"nearest_atoms_Å": {"N": [2.05, 2.06, 2.08, 2.08]}, "guest_off_its_site_Å": 0.16, "largest_move_of_a_host_atom_Å": 0.25, "the_cell's_moment_μB": 1, "moment_on_the_guest_μB": 0.23, "highest_filled_orbital": {"eV": 2.6, "percent_on_the_guest": 39}, "lowest_empty_orbital": {"eV": 4.03, "percent_on_the_guest": 44}}, "-1": {"nearest_atoms_Å": {"N": [2.05, 2.07, 2.09, 2.11]}, "guest_off_its_site_Å": 0.15, "largest_move_of_a_host_atom_Å": 0.3, "the_cell's_moment_μB": 0, "highest_filled_orbital": {"eV": 2.79, "percent_on_the_guest": 31}, "lowest_empty_orbital": {"eV": 4.56, "percent_on_the_guest": 55}}}}, "HSE06": {"moments_and_shares": "Hirshfeld's and Voronoi's, in our DFT code", "nearest_atoms_of_the_replaced_atom_Å": {"N": [1.85, 1.88, 1.93, 1.93]}, "by_charge": {"+1": {"nearest_atoms_Å": {"N": [1.99, 2.05, 2.06, 2.06]}, "guest_off_its_site_Å": 0.1, "largest_move_of_a_host_atom_Å": 0.17, "the_cell's_moment_μB": 0, "highest_filled_orbital": {"eV": -0.23, "percent_on_the_guest": 0}, "lowest_empty_orbital": {"eV": 4.82, "percent_on_the_guest": 29}}, "0": {"nearest_atoms_Å": {"N": [2.04, 2.05, 2.07, 2.09]}, "guest_off_its_site_Å": 0.14, "largest_move_of_a_host_atom_Å": 0.24, "the_cell's_moment_μB": 1, "moment_on_the_guest_μB": 0.29, "highest_filled_orbital": {"eV": 3.0, "percent_on_the_guest": 23}, "lowest_empty_orbital": {"eV": 4.87, "percent_on_the_guest": 21}}, "-1": {"nearest_atoms_Å": {"N": [2.05, 2.07, 2.08, 2.11]}, "guest_off_its_site_Å": 0.16, "largest_move_of_a_host_atom_Å": 0.29, "the_cell's_moment_μB": 0, "highest_filled_orbital": {"eV": 3.01, "percent_on_the_guest": 17}, "lowest_empty_orbital": {"eV": 5.37, "percent_on_the_guest": 24}}, "-3": {"nearest_atoms_Å": {"N": [2.04, 2.06, 2.09, 2.1]}, "guest_off_its_site_Å": 0.16, "largest_move_of_a_host_atom_Å": 0.29, "the_cell's_moment_μB": 0, "highest_filled_orbital": {"eV": 3.09, "percent_on_the_guest": 0}, "lowest_empty_orbital": {"eV": 5.17, "percent_on_the_guest": 26}}}}, "DD-RSH-CAM": {"moments_and_shares": "Hirshfeld's and Voronoi's, in our DFT code", "nearest_atoms_of_the_replaced_atom_Å": {"N": [1.85, 1.88, 1.93, 1.93]}, "by_charge": {"+1": {"nearest_atoms_Å": {"N": [1.99, 2.04, 2.05, 2.05]}, "guest_off_its_site_Å": 0.1, "largest_move_of_a_host_atom_Å": 0.17, "the_cell's_moment_μB": 0, "highest_filled_orbital": {"eV": -0.24, "percent_on_the_guest": 0}, "lowest_empty_orbital": {"eV": 5.77, "percent_on_the_guest": 27}}, "0": {"nearest_atoms_Å": {"N": [2.04, 2.05, 2.08, 2.09]}, "guest_off_its_site_Å": 0.14, "largest_move_of_a_host_atom_Å": 0.24, "the_cell's_moment_μB": 1, "moment_on_the_guest_μB": 0.29, "highest_filled_orbital": {"eV": 3.21, "percent_on_the_guest": 23}, "lowest_empty_orbital": {"eV": 5.82, "percent_on_the_guest": 21}}, "-1": {"nearest_atoms_Å": {"N": [2.06, 2.07, 2.09, 2.11]}, "guest_off_its_site_Å": 0.16, "largest_move_of_a_host_atom_Å": 0.3, "the_cell's_moment_μB": 0, "highest_filled_orbital": {"eV": 3.26, "percent_on_the_guest": 17}, "lowest_empty_orbital": {"eV": 6.31, "percent_on_the_guest": 24}}, "-3": {"nearest_atoms_Å": {"N": [2.05, 2.07, 2.09, 2.1]}, "guest_off_its_site_Å": 0.16, "largest_move_of_a_host_atom_Å": 0.29, "the_cell's_moment_μB": 0, "highest_filled_orbital": {"eV": 3.34, "percent_on_the_guest": 0}, "lowest_empty_orbital": {"eV": 6.12, "percent_on_the_guest": 25}}}}}, "structure": {"host": {"relaxed_in": "r²SCAN", "relaxed_by": "our DFT code", "cell": {"a": 9.766, "b": 6.092, "c": 7.183, "beta": 132.7}, "sites": [["Al", "2a", 0, 0, 0], ["Al", "2a", 0.0951, 0, 0.6771], ["Al", "2a", 0.5158, 0, 0.004], ["Al", "4b", 0.2637, 0.2519, 0.5113], ["Al", "4b", 0.3422, 0.2447, 0.1726], ["B", "2a", 0.5887, 0, 0.6741], ["N", "2a", 0.3234, 0, 0.0039], ["N", "2a", 0.4203, 0, 0.671], ["N", "2a", 0.7938, 0, 0.9766], ["N", "2a", 0.9055, 0, 0.6749], ["N", "4b", 0.0727, 0.2707, 0.5221], ["N", "4b", 0.1504, 0.2458, 0.1743]], "starting_structure": "an ordered model of a disordered alloy, made by putting other elements into a structure from the Materials Project or the Crystallography Open Database and relaxing it with the learned potential PET-OMat"}, "defect_in_r²SCAN": {"supercell_vectors_Å": [[9.766, 0.0, 0.005], [4.883, -9.137, 0.003], [-0.018, 0.0, -10.558]], "the_16_nearest_atoms_from_the_guest_by_charge_Å": {"+1": [["N", 0.58, -1.62, -0.98], ["N", -2.03, -0.01, -0.01], ["N", 0.42, 1.65, -1.12], ["N", 0.5, -0.12, 1.98], ["N", 2.81, 0.05, 0.0], ["Al", 2.33, 1.6, -0.96], ["Al", 2.42, 0.01, 1.83], ["Al", -0.1, -3.06, -0.01], ["Al", 2.48, -1.54, -0.93], ["Al", -2.5, 1.56, -0.93], ["Al", -0.11, -1.53, -2.69], ["B", -0.13, -1.52, 2.7], ["Al", -0.09, 1.57, 2.7], ["Al", -2.56, 0.03, 1.8], ["B", -0.15, 1.59, -2.71], ["Al", -0.1, 3.15, -0.01]], "0": [["N", 0.59, -1.68, -1.01], ["N", -2.06, -0.08, -0.05], ["N", 0.46, -0.31, 2.0], ["N", 0.4, 1.58, -1.3], ["N", 2.82, -0.05, -0.06], ["Al", 2.28, 1.5, -0.99], ["Al", 2.36, -0.06, 1.77], ["Al", -0.07, 1.48, 2.56], ["Al", -0.08, 3.0, -0.04], ["Al", -2.51, 1.48, -0.98], ["Al", -2.56, -0.06, 1.76], ["Al", 2.46, -1.63, -0.98], ["B", -0.14, -1.63, 2.66], ["Al", -0.1, -3.13, -0.07], ["Al", -0.11, -1.61, -2.73], ["B", -0.15, 1.51, -2.78]], "-1": [["N", -2.05, -0.08, -0.06], ["N", 0.62, -1.68, -1.03], ["N", 0.45, -0.38, 2.0], ["N", 0.4, 1.56, -1.36], ["N", 2.86, -0.06, -0.07], ["Al", 0.0, 1.5, 2.45], ["Al", 2.27, 1.5, -0.96], ["Al", 2.33, -0.02, 1.75], ["Al", -0.02, 2.93, 0.01], ["Al", -2.48, 1.49, -0.99], ["Al", -2.53, -0.06, 1.75], ["B", -0.13, -1.65, 2.64], ["Al", 2.48, -1.63, -0.98], ["Al", -0.08, -3.13, -0.08], ["Al", -0.09, -1.6, -2.73], ["B", -0.13, 1.5, -2.8]]}}}, "notes": {"on all the methods": ["Charges from +1 to −5 were calculated, in a supercell of 96 atoms whose images lie 9.8 Å apart. There, at one mean-value k-point, away from Γ, VASP relaxed 161 defect structures with PBEsol, and then, with r²SCAN, the best at each charge that the defect held. A relaxation stops, often at its first step in the second functional, once it is predicted to gain under 4 meV more in the first or 8 meV in the second (16 after its first step), and that gain is counted. One that runs out of steps may have up to 50 meV left. The size correction (after Kumagai and Oba) uses a static permittivity of 8.9 to 9.6 by axis. Of the structures in PBEsol, 36 began from random distortions on the reported site, at charges of +1, 0, −1, −2 and −3. Where PBEsol left other forms near the best there, the lowest few were relaxed in r²SCAN too. That stage found no clearly lower state that is counted. Each of three sites of Al had its own search through the charges. The numbers here are for the site Al5, on which the defect costs least in r²SCAN, to within 0.05 eV, at a charge of 0. Of the five sites that Al has, only three were calculated.", "The levels on the other sites are only for information, and are from r²SCAN's energies in the first supercell, counted from HSE06's valence-band top. On Al3 it costs 0.23 eV more in mid-gap, and has (+1/−1) unsettled at 4.46 eV. On Al4 it costs 0.23 eV more in mid-gap, and has (+1/0) at 3.99 eV; (0/−1) at 4.35 eV. So a lower state on another site may have been missed.", "Only the nearest neighbours are listed, so longer bonds may be left out.", "An element's sites are numbered in the order in which the structure lists them.", "Every value leaves out spin–orbit coupling, which in r²SCAN hardly changes the host's gap. It is strong in the 5d shell of Hf, so any level or spin that involves that shell is less sure.", "The host was relaxed with its symmetry kept. On a coarser k-mesh that both codes took, VASP's gap with the supercell's PAW files differs from our DFT code's in HSE06 by −0.005 eV (−0.1%), and in DD-RSH-CAM by −0.019 eV (−0.3%).", "DD-RSH-CAM's share of exact exchange comes from the electronic permittivity in r²SCAN, and wasn't made self-consistent. Fitted to the screening in the random-phase approximation on r²SCAN's bands, its inverse range is 1.45 Å⁻¹.", "The search can still miss a lower structure. In 91 settled defects of a random sample, twelve further random starting structures at each charge that they held lowered the least energy at some Fermi level by over 0.1 eV in 11, in r²SCAN's first supercell. The median of those falls was 0.4 eV (17% of the gap), and the largest 1.9 eV. Counting unstable charges too, 27 of 424 states fell by over 0.1 eV. This record's values include no such further random structures.", "To scale any error here, 0.1 eV is 2% of this crystal's gap in HSE06. The tests and other runs of ours that the methods' notes cite mostly used earlier builds of the programs."], "on r²SCAN": ["Aligned by the mean electrostatic potential, HSE06's valence-band top lies 0.65 eV below r²SCAN's, and its conduction-band bottom 0.08 eV above r²SCAN's, whose gap is 4.35 eV with the supercell's settings. Unless it is said below, a deep level stays put while those edges move, so its depth changes by that edge's shift.", "With r²SCAN, VASP also relaxed the states that are stable or nearly so in a larger supercell, of 240 atoms whose images lie 14.4 Å apart, and corrected them likewise. That changed their energies by −0.04 eV at +1, −0.03 eV at 0, +0.01 eV at −1, +0.11 eV at −2 and +0.16 eV at −3. The results include those changes, while the structures and the relaxation that follows a capture are the first cell's. Any other charge takes the change of the nearest one that was repeated.", "At a charge of +1, it has 4 N at 1.98 to 2.04 Å, where Al had 4 N at 1.85 to 1.93 Å. At a charge of 0, with one unpaired electron and 44% of the atoms' spin on one Hf, it has 4 N at 2.05 to 2.08 Å, where Al had 4 N at 1.85 to 1.93 Å. At a charge of −1, it has 4 N at 2.05 to 2.11 Å, where Al had 4 N at 1.85 to 1.93 Å.", "These energies put the crystal 135 meV per atom above its competing phases of other formulas, so it is taken as level with them, which narrows the chemical potentials' range or fixes them.", "Of that relaxation, 0.24 eV is the correction for the cell's size, mostly for the ions' polarisation beyond it. The motion and its forces are only those within the cell. By the forces that set off that motion, the phonons' mean energy is 79 meV, and so the Huang–Rhys factor is 15. That makes the band 0.72 eV wide at half its height in the cold, and 0.76 eV at 300 K. The two states' parabolas cross 1.5 eV up, which is the classical barrier to capture without light. Any error in HSE06's gap passes into these energies. Stiff modes rule the phonons' mean energy, so the Huang–Rhys factor is a lower bound. This isn't the light of a transition within Hf's own d or f shells, which wasn't calculated. In our tests of an earlier version of this method in GaN, emission peaks were 0.15 to 0.9 eV too low, or 4 to 26% of its gap.", "Where Hf has a partly filled d or f shell, its levels are less sure, since r²SCAN misplaces such a shell.", "With the Fermi level at the valence-band top, the formation energy is 29.11 eV at a charge of −5. By these runs that charge is never stable, and in a larger cell the defect may not keep it.", "N₂ is taken as no richer than at 1000 K and 1 bar, and all else is at 0 K. With the Fermi level less than 1.50 eV above the valence-band top its energy is below zero, so it would form until it had pushed the Fermi level back. No growth is in equilibrium with so unstable a crystal. ", "The size correction reaches 2.2 eV in the first supercell, so the energy at a charge of −4 is less sure. HSE06 often makes so wide a gap too narrow, by a few tenths of an eV or, in the widest, by over 2 eV, so levels may lie further from one edge or both than is given, and one just inside the true gap may be missed. The edges' error also passes into the formation energies of charged states, and of those with a shallow or localised carrier.", "The chemical potentials rest on energies at 0 K in r²SCAN, by our DFT code, of the elements, the host and any competing phases, each relaxed within its symmetry and searched for lower magnetic states in small cells. Those phases were picked from lists of known and predicted crystals by earlier calculations and learned potentials' estimates, so one may have been missed. Unmeasured cells that seem to be only the host with a little of the guest weren't counted.", "The formation energy depends only on the difference between the two chemical potentials, and other pairs may give the same."], "on HSE06": ["Our DFT code then relaxed the perfect cell and seven of the defect's structures in HSE06, on the same lattice. The perfect cell's atoms moved by up to 0.01 Å, which gained 0.01 eV, and the defect's structures were given the same moves beforehand. The valence-band top and the gap of 5.04 eV are HSE06's by our DFT code for the crystal's own cell, whose atoms were relaxed likewise, but on a k-mesh and with its symmetry kept. That narrowed the gap by 0.04 eV.", "At each structure's end our DFT code searched for a lower electronic state, with the net spin free. The atoms were held in that search, so it can miss a state that is lower only once they have moved. For the states that count it found none more than 0.03 eV lower.", "With r²SCAN, VASP also relaxed the states that are stable or nearly so in a larger supercell, of 240 atoms whose images lie 14.4 Å apart, and corrected them likewise. That changed their energies by −0.04 eV at +1, −0.03 eV at 0, +0.01 eV at −1, +0.11 eV at −2 and +0.16 eV at −3. HSE06 wasn't run in that cell, and its energies at those charges are given the same changes. Any other charge takes the change of the nearest one that was repeated.", "As the Fermi level rises through the gap, the defect's charge goes from +1 to 0, then −1, then −3. (+1/0) lies 3.73 eV above the valence-band top and 1.31 eV below the conduction-band bottom. (0/−1) lies 4.08 eV above the valence-band top and 0.97 eV below the conduction-band bottom. (−1/−3) lies 4.99 eV above the valence-band top and 0.05 eV below the conduction-band bottom. It takes more than one electron at once (negative U), and there the charge −2 lies 0.20 eV higher.", "At a charge of +1, it has 4 N at 1.99 to 2.06 Å, where Al had 4 N at 1.85 to 1.93 Å. At a charge of 0, with one unpaired electron, it has 4 N at 2.04 to 2.09 Å, where Al had 4 N at 1.85 to 1.93 Å. At a charge of −1, it has 4 N at 2.05 to 2.11 Å, where Al had 4 N at 1.85 to 1.93 Å. At a charge of −3, it has 4 N at 2.04 to 2.10 Å, where Al had 4 N at 1.85 to 1.93 Å.", "The defect's own relaxation in HSE06 gained 0.01 eV at +1, 0.02 eV at 0, 0.01 eV at −1, 0.01 eV at −2, 0.02 eV at −3, 0.02 eV at −4 and 0.02 eV at −5.", "At a charge of 0 the defect can capture a hole from the valence-band top, which frees 3.73 eV. The atoms then move, by 1.7 amu^½ Å in mass-weighted distance, and give 1.06 eV to phonons, so the emission peaks at 2.68 eV. Of that relaxation, 0.25 eV is the correction for the cell's size, mostly for the ions' polarisation beyond it. The motion and its forces are only those within the cell. By the forces that set off that motion, the phonons' mean energy is 82 meV, and so the Huang–Rhys factor is 13. That makes the band 0.69 eV wide at half its height in the cold, and 0.72 eV at 300 K. The two states' parabolas cross 1.7 eV up, which is the classical barrier to capture without light. Any error in HSE06's gap passes into these energies. Stiff modes rule the phonons' mean energy, so the Huang–Rhys factor is a lower bound. This isn't the light of a transition within Hf's own d or f shells, which wasn't calculated. This hybrid's light, as it's calculated here, wasn't checked against measurement.", "Where Hf has a partly filled d or f shell, its levels are less sure, since its starting structures and spins come from semilocal functionals, and a hybrid too can misplace such a shell. That near the conduction-band bottom, and at so high a charge, (−1/−3) may not lie in the gap at all, given the error of the correction for the cell's size.", "In the study in r²SCAN, the last electron at a charge of −3 is bound hardly more deeply, if at all, than one that traps itself in the perfect crystal, which gains perhaps 0.32 eV with its self-interaction avoided. So it may belong or pass to the host, and that charge may not be stable. HSE06 often makes so wide a gap too narrow, by a few tenths of an eV or, in the widest, by over 2 eV, so levels may lie further from one edge or both than is given, and one just inside the true gap may be missed."], "on DD-RSH-CAM": ["Our DFT code then relaxed the perfect cell and seven of the defect's structures in DD-RSH-CAM, on the same lattice. The perfect cell's atoms hardly moved. The valence-band top and the gap of 5.89 eV are DD-RSH-CAM's by our DFT code for the crystal's own cell, whose atoms were relaxed likewise, but on a k-mesh and with its symmetry kept. That hardly changed the gap. DD-RSH-CAM's share of exact exchange falls from 100% at short range to 23% at long range, which is the inverse of the crystal's electronic permittivity, and is half way between at 0.3 Å.", "At each structure's end our DFT code searched for a lower electronic state, with the net spin free. The atoms were held in that search, so it can miss a state that is lower only once they have moved. For the states that count it found none more than 0.03 eV lower.", "With r²SCAN, VASP also relaxed the states that are stable or nearly so in a larger supercell, of 240 atoms whose images lie 14.4 Å apart, and corrected them likewise. That changed their energies by −0.04 eV at +1, −0.03 eV at 0, +0.01 eV at −1, +0.11 eV at −2 and +0.16 eV at −3. DD-RSH-CAM wasn't run in that cell, and its energies at those charges are given the same changes. Any other charge takes the change of the nearest one that was repeated.", "As the Fermi level rises through the gap, the defect's charge goes from +1 to 0, then −1, then −3. (+1/0) lies 4.32 eV above the valence-band top and 1.58 eV below the conduction-band bottom. (0/−1) lies 4.68 eV above the valence-band top and 1.22 eV below the conduction-band bottom. (−1/−3) lies 5.60 eV above the valence-band top and 0.30 eV below the conduction-band bottom. It takes more than one electron at once (negative U), and there the charge −2 lies 0.19 eV higher.", "That puts (+1/0) 1.24 eV and (0/−1) 0.83 eV below HSE06's conduction-band bottom.", "At a charge of +1, it has 4 N at 1.99 to 2.05 Å, where Al had 4 N at 1.85 to 1.93 Å. At a charge of 0, with one unpaired electron, it has 4 N at 2.04 to 2.09 Å, where Al had 4 N at 1.85 to 1.93 Å. At a charge of −1, it has 4 N at 2.06 to 2.11 Å, where Al had 4 N at 1.85 to 1.93 Å. At a charge of −3, it has 4 N at 2.05 to 2.10 Å, where Al had 4 N at 1.85 to 1.93 Å.", "The defect's own relaxation in DD-RSH-CAM gained 0.01 eV at +1, 0.03 eV at 0, 0.02 eV at −1, 0.02 eV at −2, 0.02 eV at −3, 0.02 eV at −4 and 0.03 eV at −5.", "At a charge of 0 the defect can capture a hole from the valence-band top, which frees 4.32 eV. The atoms then move, by 1.6 amu^½ Å in mass-weighted distance, and give 1.08 eV to phonons, so the emission peaks at 3.23 eV. Of that relaxation, 0.25 eV is the correction for the cell's size, mostly for the ions' polarisation beyond it. The motion and its forces are only those within the cell. By the forces that set off that motion, the phonons' mean energy is 84 meV, and so the Huang–Rhys factor is 13. That makes the band 0.71 eV wide at half its height in the cold, and 0.74 eV at 300 K. The two states' parabolas cross 2.4 eV up, which is the classical barrier to capture without light. Any error in DD-RSH-CAM's gap passes into these energies. Stiff modes rule the phonons' mean energy, so the Huang–Rhys factor is a lower bound. This isn't the light of a transition within Hf's own d or f shells, which wasn't calculated. This hybrid's light, as it's calculated here, wasn't checked against measurement.", "Where Hf has a partly filled d or f shell, its levels are less sure, since its starting structures and spins come from semilocal functionals, and a hybrid too can misplace such a shell. That near the conduction-band bottom, and at so high a charge, (−1/−3) may not lie in the gap at all, given the error of the correction for the cell's size.", "In the study in r²SCAN, the last electron at a charge of −3 is bound hardly more deeply, if at all, than one that traps itself in the perfect crystal, which gains perhaps 0.32 eV with its self-interaction avoided. So it may belong or pass to the host, and that charge may not be stable."]}, "run_times": ["HSE06 single point, with a search for lower states, in our DFT code, 2 runs (96 atoms): 156 to 362 s each on 8 vCPUs (AMD EPYC, Intel Xeon).", "HSE06 relaxation, with a search for lower states, in our DFT code, 8 runs (96 atoms): 151 to 4,238 s each on 8 vCPUs (AMD EPYC, Intel Xeon).", "HSE06 band edges of the host in our DFT code (16 atoms): 18 s on 16 vCPUs (AMD EPYC).", "HSE06 relaxation of the host's own cell in our DFT code (16 atoms): 50 s on 8 vCPUs (AMD EPYC).", "HSE06 band edges of the host in our DFT code (16 atoms): 128 s on 8 vCPUs (Intel Xeon).", "DD-RSH-CAM single point, with a search for lower states, in our DFT code, 2 runs (96 atoms): 141 to 243 s each on 8 vCPUs (AMD EPYC, Intel Xeon).", "DD-RSH-CAM relaxation, with a search for lower states, in our DFT code, 8 runs (96 atoms): 151 to 5,747 s each on 8 vCPUs (AMD EPYC, Intel Xeon).", "DD-RSH-CAM band edges of the host in our DFT code (16 atoms): 27 s on 16 vCPUs (AMD EPYC).", "DD-RSH-CAM relaxation of the host's own cell in our DFT code (16 atoms): 93 s on 8 vCPUs (AMD EPYC).", "DD-RSH-CAM band edges of the host in our DFT code (16 atoms): 83 s on 8 vCPUs (AMD EPYC).", "HSE06 single point of a reference in our DFT code, 2 runs (1 to 2 atoms): 12 to 78 s each on 8 vCPUs (AMD EPYC).", "r²SCAN single point, with a search for lower states, in our DFT code, 4 runs (96 atoms): 30 to 297 s each on 8 vCPUs (AMD EPYC, Intel Xeon).", "r²SCAN single point of a reference in our DFT code, 2 runs (1 to 2 atoms): 3 to 11 s each on 8 vCPUs (AMD EPYC).", "G₀W₀ of the host in our DFT code (16 atoms): 20 s on 16 vCPUs (AMD EPYC).", "G₀W₀ of a doped supercell in our DFT code, 2 runs (96 atoms): 60 to 87 s each on 16 vCPUs (AMD EPYC)."]}